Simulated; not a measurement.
{"formula": "C10H16N4O2", "space_group": "P-1", "property": "electric field gradients and quadrupole couplings", "method": {"name": "r²SCAN+rVV10", "program": "dft", "known_error": "In our tests on 74 crystals, 83 quadrupole couplings of various elements lay typically 10% from the measured ones, and within 25% four times in five, though small ones can be far off."}, "notes": ["The gradients are for atoms at rest. Vzz is the tensor's principal value of largest size. A coupling is the size of eQVzz/h, for the isotope's tabulated quadrupole moment Q (Stone, IAEA, INDC(NDS)-0833, 2021). A site's number counts its element's sites in the structure's order.", "Our tests had no ²H, and no ¹⁴N in a molecule. Where water or a CH₃, NH₃ or NH₄ group turns, a measured coupling is an average, and can be far smaller.", "The remaining notes are on the crystal's structure and ground state.", "In a crystal of molecules, the gap in r²SCAN+rVV10 was typically 35 to 45% narrower than by G₀W₀ in our tests."], "caution": "Some of these results are doubtful; see the notes after them.", "values": {"sites": {"C1": {"Vzz_1e21_V_per_m2": 4.91, "asymmetry": 0.14}, "C2": {"Vzz_1e21_V_per_m2": 3.23, "asymmetry": 0.33}, "C3": {"Vzz_1e21_V_per_m2": -2.39, "asymmetry": 0.85}, "C4": {"Vzz_1e21_V_per_m2": -0.55, "asymmetry": 0.54}, "C5": {"Vzz_1e21_V_per_m2": 2.31, "asymmetry": 0.0}, "C6": {"Vzz_1e21_V_per_m2": -0.22, "asymmetry": 1.0}, "C7": {"Vzz_1e21_V_per_m2": 3.17, "asymmetry": 0.34}, "C8": {"Vzz_1e21_V_per_m2": -2.36, "asymmetry": 0.88}, "C9": {"Vzz_1e21_V_per_m2": 4.8, "asymmetry": 0.09}, "C10": {"Vzz_1e21_V_per_m2": -0.83, "asymmetry": 0.67}, "H1": {"Vzz_1e21_V_per_m2": 2.79, "asymmetry": 0.09, "isotope": "2H", "quadrupole_coupling_size_MHz": 0.192, "highest_NQR_line_MHz": 0.149}, "H2": {"Vzz_1e21_V_per_m2": 2.59, "asymmetry": 0.07, "isotope": "2H", "quadrupole_coupling_size_MHz": 0.179, "highest_NQR_line_MHz": 0.137}, "H3": {"Vzz_1e21_V_per_m2": 2.77, "asymmetry": 0.05, "isotope": "2H", "quadrupole_coupling_size_MHz": 0.191, "highest_NQR_line_MHz": 0.146}, "H4": {"Vzz_1e21_V_per_m2": 2.74, "asymmetry": 0.02, "isotope": "2H", "quadrupole_coupling_size_MHz": 0.19, "highest_NQR_line_MHz": 0.143}, "H5": {"Vzz_1e21_V_per_m2": 2.72, "asymmetry": 0.08, "isotope": "2H", "quadrupole_coupling_size_MHz": 0.188, "highest_NQR_line_MHz": 0.145}, "H6": {"Vzz_1e21_V_per_m2": 2.67, "asymmetry": 0.1, "isotope": "2H", "quadrupole_coupling_size_MHz": 0.185, "highest_NQR_line_MHz": 0.143}, "H7": {"Vzz_1e21_V_per_m2": 2.71, "asymmetry": 0.01, "isotope": "2H", "quadrupole_coupling_size_MHz": 0.187, "highest_NQR_line_MHz": 0.141}, "H8": {"Vzz_1e21_V_per_m2": 2.59, "asymmetry": 0.06, "isotope": "2H", "quadrupole_coupling_size_MHz": 0.179, "highest_NQR_line_MHz": 0.137}, "H9": {"Vzz_1e21_V_per_m2": 2.68, "asymmetry": 0.03, "isotope": "2H", "quadrupole_coupling_size_MHz": 0.186, "highest_NQR_line_MHz": 0.14}, "H10": {"Vzz_1e21_V_per_m2": 2.75, "asymmetry": 0.01, "isotope": "2H", "quadrupole_coupling_size_MHz": 0.19, "highest_NQR_line_MHz": 0.143}, "H11": {"Vzz_1e21_V_per_m2": 2.75, "asymmetry": 0.09, "isotope": "2H", "quadrupole_coupling_size_MHz": 0.19, "highest_NQR_line_MHz": 0.147}, "H12": {"Vzz_1e21_V_per_m2": 2.75, "asymmetry": 0.09, "isotope": "2H", "quadrupole_coupling_size_MHz": 0.19, "highest_NQR_line_MHz": 0.147}, "H13": {"Vzz_1e21_V_per_m2": 2.76, "asymmetry": 0.06, "isotope": "2H", "quadrupole_coupling_size_MHz": 0.191, "highest_NQR_line_MHz": 0.146}, "H14": {"Vzz_1e21_V_per_m2": 2.74, "asymmetry": 0.03, "isotope": "2H", "quadrupole_coupling_size_MHz": 0.189, "highest_NQR_line_MHz": 0.144}, "H15": {"Vzz_1e21_V_per_m2": 2.63, "asymmetry": 0.01, "isotope": "2H", "quadrupole_coupling_size_MHz": 0.182, "highest_NQR_line_MHz": 0.137}, "H16": {"Vzz_1e21_V_per_m2": 2.77, "asymmetry": 0.09, "isotope": "2H", "quadrupole_coupling_size_MHz": 0.192, "highest_NQR_line_MHz": 0.148}, "O1": {"Vzz_1e21_V_per_m2": 16.6, "asymmetry": 0.5, "isotope": "17O", "quadrupole_coupling_size_MHz": 10.3, "highest_NQR_line_MHz": 2.95}, "O2": {"Vzz_1e21_V_per_m2": 16.7, "asymmetry": 0.5, "isotope": "17O", "quadrupole_coupling_size_MHz": 10.3, "highest_NQR_line_MHz": 2.96}, "N1": {"Vzz_1e21_V_per_m2": -6.76, "asymmetry": 0.68, "Vzz_axis": "at 56° to its shortest bond (to C)", "isotope": "14N", "quadrupole_coupling_size_MHz": 3.34, "highest_NQR_line_MHz": 3.07}, "N2": {"Vzz_1e21_V_per_m2": -8.68, "asymmetry": 0.1, "Vzz_axis": "at 88° to its shortest bond (to C)", "isotope": "14N", "quadrupole_coupling_size_MHz": 4.29, "highest_NQR_line_MHz": 3.33}, "N3": {"Vzz_1e21_V_per_m2": -6.18, "asymmetry": 0.72, "Vzz_axis": "at 56° to its shortest bond (to C)", "isotope": "14N", "quadrupole_coupling_size_MHz": 3.06, "highest_NQR_line_MHz": 2.84}, "N4": {"Vzz_1e21_V_per_m2": -6.77, "asymmetry": 0.68, "Vzz_axis": "at 55° to its shortest bond (to C)", "isotope": "14N", "quadrupole_coupling_size_MHz": 3.34, "highest_NQR_line_MHz": 3.08}}}, "structure": {"cell": {"a": 7.247, "b": 8.578, "c": 8.578, "alpha": 93.16, "beta": 101.66, "gamma": 101.08}, "sites": [["C", "2i", 0.061, 0.3716, 0.1837], ["C", "2i", 0.0797, 0.1614, 0.696], ["C", "2i", 0.1718, 0.8209, 0.0005], ["C", "2i", 0.1629, 0.2128, 0.5533], ["C", "2i", 0.2479, 0.0746, 0.9437], ["C", "2i", 0.2659, 0.3877, 0.5854], ["C", "2i", 0.34, 0.3509, 0.8805], ["C", "2i", 0.3821, 0.9983, 0.1792], ["C", "2i", 0.4035, 0.8134, 0.6209], ["C", "2i", 0.4215, 0.4101, 0.7386], ["H", "2i", 0.013, 0.6394, 0.7175], ["H", "2i", 0.0269, 0.7677, 0.2869], ["H", "2i", 0.008, 0.0365, 0.6796], ["H", "2i", 0.0453, 0.193, 0.4476], ["H", "2i", 0.1305, 0.4952, 0.1803], ["H", "2i", 0.1654, 0.2944, 0.1958], ["H", "2i", 0.1605, 0.4615, 0.598], ["H", "2i", 0.2459, 0.428, 0.9129], ["H", "2i", 0.2641, 0.1381, 0.5324], ["H", "2i", 0.3288, 0.4279, 0.485], ["H", "2i", 0.3075, 0.7712, 0.6994], ["H", "2i", 0.3237, 0.8189, 0.5001], ["H", "2i", 0.4555, 0.3523, 0.9836], ["H", "2i", 0.4921, 0.5357, 0.7695], ["H", "2i", 0.4685, 0.6567, 0.278], ["H", "2i", 0.4951, 0.2652, 0.3814], ["O", "2i", 0.0754, 0.6696, 0.966], ["O", "2i", 0.4952, 0.0263, 0.3256], ["N", "2i", 0.1428, 0.9253, 0.8952], ["N", "2i", 0.2286, 0.1878, 0.8427], ["N", "2i", 0.2892, 0.8467, 0.1444], ["N", "2i", 0.3712, 0.1168, 0.0877]], "relaxed_in": "r²SCAN+rVV10", "starting_structure": "a measured one from the Crystallography Open Database"}, "ground_state": {"method": "r²SCAN+rVV10", "program": "dft", "energy_above_hull_meV_per_atom": 167, "magnetic_order": "none"}, "notes_on_the_results": {"notes": ["By Löwdin's projections, N1's p orbital along the axis of Vzz holds 1.58 electrons, and the two across it 1.23 each on average; N2's p orbital along the axis of Vzz holds 1.57 electrons, and the two across it 1.17 each on average; N4's p orbital along the axis of Vzz holds 1.58 electrons, and the two across it 1.23 each on average. These counts move charge from anions to cations, so they compare only between sites with like neighbours, and to about 0.03 electron. In our tests such counts followed large changes of a gradient, but not always those of about 10%.", "Where the asymmetry is near 1, Vzz's sign and axis say little.", "The remaining notes are on the crystal's structure and ground state.", "Its volume ends 6% smaller than in the measured structure from which it began. The calculation leaves out thermal and zero-point expansion.", "Another structure of this formula, a measured one (COD 2234419) in space group P-1 too, made of separate C₅H₈ON₂ molecules, lies 13 meV per atom below the crystal."]}, "run_times": {"this_property": ["r²SCAN+rVV10 single point with electric field gradients (64 atoms, 80 k-points): 36 s on 16 vCPUs (Intel Xeon).", "r²SCAN+rVV10 single point (64 atoms, 80 k-points): 67 s on 16 vCPUs (Intel Xeon).", "Together these used 27 vCPU-minutes."]}}